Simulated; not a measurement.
{"material": "amorphous Nb₀.₅Si₀.₅O₁.₉₃N₀.₂₁ on GaN", "family": "amorphous insulators on GaN and silicon carbide", "design": {"channel": "GaN", "host": "Si", "guest": "Nb", "share": 0.5, "nitrogen": 0.1}, "what": "one cell of amorphous Nb₀.₅Si₀.₅O₁.₉₃N₀.₂₁", "formula": "Nb17N7O66Si17", "method": "Quenched from the melt with the learned potential PET-MAD, which also gave the vibrations, and relaxed with its cell in r²SCAN (our DFT code). The gap with vibrations is from one snapshot, so its difference from the gap at rest is noisy. A gap is at Γ. It passes over one filled level for every 20 anions, and up to as many empty ones that are spread over fewer than ten atoms. The optical permittivity is from r²SCAN in VASP.", "check_against_measurements": {"summary": "Barriers for holes were compared with 18 photoemission values from three groups, mostly of simple oxides on GaN. A change of insulator within one group's values was 0.63 eV off, against 1.03 eV for predicting no change, but among the metal oxides alone it was hardly better than predicting no change. Barriers for electrons failed the same check (1.6 eV off, no better than no change), and oxynitrides, the interface's own dipole and the other properties are unchecked.", "properties": {"barrier for holes": {"bar": "missed, with an error in a change of 0.63 eV, where 0.5 was allowed and predicting no change gives 1.03", "least_change_taken_as_resolved": "0.65 eV"}}, "failed": {"barrier for electrons": "an error in a change of 1.63 eV, against a bar of 0.50 and 1.60 for predicting no change"}}, "known_limit": "Against 12 measured cases on GaN and SiC, ten of this method's conduction edges were within about 0.8 eV, as often high as low. MgO's was about 3 eV too low, and that of an oxide of Al and Ti 1.5 eV too high. So a change in the barrier for electrons between insulators was no better than predicting none.", "caveats": ["By our own rule, a cell is partly crystallised if its cations' strongest Bragg peak is over half a perfect crystal's. Glassy ones have 0.15 to 0.4 of it, and some lie between.", "The hybrid's gaps of these glasses can miss those of real films by about 2 eV either way. Silica's is 9.9 eV against a measured 8.9 (Afanas'ev and Stesmans, 2000), and MgO's barriers on GaN are 2.3 eV for holes and 0.1 for electrons, against a measured 1.2 and 2.8 (Supardan and colleagues, 2019)."], "quench_ps": 13.8, "partly_crystallised": false, "gap_ev": {"r2scan": 2.506, "hse06": 3.36, "dielectric_dependent_pbe0": 4.684, "dielectric_dependent_pbe0_with_vibrations": 4.834}, "cations": {"Nb": {"anions_around": 5.059, "median_bond_angstrom": 1.927}, "Si": {"anions_around": 4.0, "median_bond_angstrom": 1.632}}, "largest_force_left_ev_angstrom": 0.019, "structure_from_learned_potential": {"lattice_angstrom": [[12.211, 0.0, 0.0], [0.0, 12.211, 0.0], [0.0, 0.0, 12.211]], "sites_fractional": [["Si", 0.5254, 0.9569, 0.0077], ["Nb", 0.5997, 0.469, 0.3846], ["Si", 0.9507, 0.8507, 0.0593], ["O", 0.776, 0.4489, 0.4081], ["Nb", 0.7347, 0.013, 0.1114], ["O", 0.2776, 0.5544, 0.0119], ["Nb", 0.306, 0.0095, 0.4071], ["O", 0.1964, 0.6124, 0.3377], ["O", 0.4732, 0.1812, 0.6794], ["O", 0.9182, 0.3498, 0.6186], ["O", 0.3822, 0.706, 0.4967], ["Si", 0.8018, 0.3949, 0.6655], ["O", 0.8397, 0.3601, 0.1951], ["O", 0.6519, 0.093, 0.2894], ["O", 0.2625, 0.4602, 0.1847], ["O", 0.0719, 0.6188, 0.1522], ["O", 0.6627, 0.5454, 0.266], ["N", 0.316, 0.9109, 0.2837], ["Nb", 0.3635, 0.8224, 0.6426], ["Si", 0.032, 0.328, 0.6867], ["Nb", 0.7661, 0.0251, 0.5555], ["Nb", 0.6204, 0.2049, 0.6284], ["O", 0.5146, 0.8114, 0.6774], ["O", 0.5883, 0.5556, 0.7288], ["O", 0.6062, 0.5374, 0.5204], ["O", 0.2522, 0.7594, 0.1102], ["O", 0.7122, 0.9116, 0.6464], ["Nb", 0.0935, 0.1424, 0.25], ["Si", 0.8977, 0.3849, 0.8795], ["O", 0.4613, 0.0034, 0.9022], ["O", 0.1427, 0.025, 0.4773], ["O", 0.7576, 0.9465, 0.4259], ["O", 0.0157, 0.0267, 0.258], ["N", 0.6799, 0.6144, 0.9258], ["O", 0.2797, 0.9187, 0.9631], ["O", 0.2786, 0.5089, 0.5354], ["Si", 0.7828, 0.3003, 0.0877], ["O", 0.552, 0.4317, 0.8977], ["Si", 0.9512, 0.6576, 0.1944], ["Si", 0.6248, 0.8207, 0.6041], ["O", 0.8679, 0.3116, 0.9874], ["O", 0.5806, 0.8575, 0.4848], ["O", 0.9377, 0.7865, 0.1808], ["N", 0.2728, 0.3301, 0.993], ["Si", 0.2531, 0.4365, 0.6453], ["Si", 0.4637, 0.1649, 0.1096], ["O", 0.6702, 0.3713, 0.0706], ["O", 0.9266, 0.5951, 0.311], ["O", 0.7573, 0.171, 0.106], ["O", 0.788, 0.5245, 0.6433], ["Si", 0.5487, 0.3728, 0.0153], ["O", 0.2664, 0.1091, 0.8671], ["O", 0.5277, 0.8294, 0.2822], ["O", 0.6918, 0.7086, 0.6075], ["O", 0.8699, 0.9622, 0.0743], ["O", 0.2883, 0.4931, 0.7587], ["O", 0.8499, 0.5939, 0.1287], ["N", 0.4493, 0.633, 0.879], ["O", 0.8822, 0.7716, 0.9743], ["O", 0.3171, 0.3219, 0.6277], ["Nb", 0.8235, 0.6243, 0.9667], ["O", 0.622, 0.3236, 0.3389], ["O", 0.2935, 0.71, 0.7057], ["Nb", 0.8128, 0.4924, 0.2734], ["Si", 0.3916, 0.2252, 0.5798], ["Si", 0.6692, 0.5812, 0.6297], ["N", 0.6515, 0.1223, 0.4997], ["O", 0.3114, 0.9032, 0.5206], ["O", 0.4665, 0.213, 0.2326], ["O", 0.6581, 0.9491, 0.9899], ["O", 0.6927, 0.3404, 0.6107], ["O", 0.3289, 0.933, 0.7472], ["Nb", 0.3327, 0.5943, 0.4181], ["Si", 0.1914, 0.8247, 0.9985], ["Nb", 0.0497, 0.132, 0.5114], ["O", 0.7035, 0.9127, 0.2193], ["O", 0.0795, 0.21, 0.6419], ["O", 0.4904, 0.2673, 0.4959], ["O", 0.0411, 0.2194, 0.3853], ["O", 0.3389, 0.1277, 0.0851], ["N", 0.9105, 0.5181, 0.903], ["O", 0.473, 0.0354, 0.383], ["O", 0.1222, 0.4166, 0.6507], ["O", 0.1048, 0.1861, 0.0972], ["O", 0.0055, 0.328, 0.817], ["Nb", 0.2229, 0.6125, 0.1824], ["Nb", 0.393, 0.8127, 0.2013], ["Nb", 0.6102, 0.9375, 0.3513], ["Si", 0.3204, 0.4384, 0.0643], ["O", 0.4526, 0.4338, 0.0861], ["O", 0.4679, 0.8546, 0.0666], ["O", 0.796, 0.3627, 0.7935], ["O", 0.3697, 0.6631, 0.2518], ["N", 0.0755, 0.8805, 0.0275], ["O", 0.511, 0.2444, 0.015], ["Nb", 0.2284, 0.1909, 0.9991], ["Nb", 0.5544, 0.1852, 0.3596], ["O", 0.9161, 0.0669, 0.5483], ["O", 0.2328, 0.111, 0.3009], ["Nb", 0.3062, 0.6193, 0.8531], ["O", 0.2068, 0.7296, 0.9059], ["Si", 0.5699, 0.5629, 0.8619], ["Si", 0.3314, 0.9914, 0.8669], ["O", 0.4491, 0.4962, 0.3708], ["O", 0.5357, 0.0529, 0.1054], ["O", 0.3238, 0.1364, 0.5136], ["O", 0.7256, 0.1234, 0.6946]]}, "structure_after_r2scan": {"lattice_angstrom": [[12.279, 0.291, 0.079], [0.291, 12.391, -0.069], [0.079, -0.069, 11.933]], "sites_fractional": [["Si", 0.5248, 0.9552, 0.0077], ["Nb", 0.6104, 0.4722, 0.3843], ["Si", 0.9404, 0.8437, 0.0599], ["O", 0.7829, 0.4454, 0.4037], ["Nb", 0.7251, 0.0132, 0.1176], ["O", 0.278, 0.5607, 0.0144], ["Nb", 0.3117, 0.0143, 0.4147], ["O", 0.1969, 0.624, 0.3414], ["O", 0.4788, 0.1971, 0.6891], ["O", 0.9179, 0.3458, 0.6033], ["O", 0.383, 0.7017, 0.4998], ["Si", 0.8012, 0.3967, 0.6508], ["O", 0.8426, 0.3528, 0.1871], ["O", 0.6563, 0.0852, 0.286], ["O", 0.2679, 0.4699, 0.1915], ["O", 0.0727, 0.6215, 0.1494], ["O", 0.6682, 0.5363, 0.2562], ["N", 0.3215, 0.919, 0.2855], ["Nb", 0.3606, 0.8185, 0.6455], ["Si", 0.031, 0.3287, 0.6741], ["Nb", 0.7628, 0.0253, 0.5662], ["Nb", 0.624, 0.2167, 0.6338], ["O", 0.5101, 0.8122, 0.6828], ["O", 0.5963, 0.5509, 0.722], ["O", 0.6204, 0.5652, 0.5077], ["O", 0.2493, 0.7677, 0.1157], ["O", 0.6953, 0.9233, 0.6582], ["Nb", 0.1054, 0.1357, 0.2523], ["Si", 0.8922, 0.3823, 0.8718], ["O", 0.4539, 0.9983, 0.9035], ["O", 0.1445, 0.0214, 0.4779], ["O", 0.7546, 0.9475, 0.4354], ["O", 0.0605, 0.0087, 0.2407], ["N", 0.6749, 0.6069, 0.9275], ["O", 0.2656, 0.9324, 0.9753], ["O", 0.2775, 0.5083, 0.5316], ["Si", 0.7818, 0.2928, 0.0818], ["O", 0.5568, 0.4248, 0.8897], ["Si", 0.9491, 0.654, 0.1937], ["Si", 0.6238, 0.8246, 0.6142], ["O", 0.8628, 0.3034, 0.9754], ["O", 0.5878, 0.8481, 0.4868], ["O", 0.9281, 0.7813, 0.1844], ["N", 0.2731, 0.339, 0.9935], ["Si", 0.2451, 0.4376, 0.6408], ["Si", 0.4644, 0.1695, 0.1081], ["O", 0.6675, 0.3643, 0.0693], ["O", 0.9284, 0.5874, 0.3094], ["O", 0.7564, 0.1672, 0.1024], ["O", 0.7947, 0.5256, 0.6324], ["Si", 0.549, 0.3684, 0.0101], ["O", 0.2675, 0.1141, 0.8663], ["O", 0.525, 0.8281, 0.2865], ["O", 0.6999, 0.717, 0.6302], ["O", 0.861, 0.9578, 0.0815], ["O", 0.2735, 0.4948, 0.7577], ["O", 0.8519, 0.5911, 0.1255], ["N", 0.4466, 0.6217, 0.8711], ["O", 0.8722, 0.7677, 0.9743], ["O", 0.3098, 0.3216, 0.6275], ["Nb", 0.8179, 0.6228, 0.9624], ["O", 0.6281, 0.3211, 0.3495], ["O", 0.2899, 0.7074, 0.7021], ["Nb", 0.8201, 0.4866, 0.2657], ["Si", 0.3912, 0.2236, 0.5881], ["Si", 0.6776, 0.5904, 0.6272], ["N", 0.6557, 0.1303, 0.5036], ["O", 0.3153, 0.9013, 0.522], ["O", 0.4748, 0.2192, 0.2325], ["O", 0.6569, 0.9477, 0.989], ["O", 0.6918, 0.3484, 0.5955], ["O", 0.3183, 0.9268, 0.7546], ["Nb", 0.3353, 0.5951, 0.4173], ["Si", 0.1871, 0.8313, 0.0025], ["Nb", 0.0405, 0.1203, 0.515], ["O", 0.6992, 0.903, 0.2192], ["O", 0.0839, 0.211, 0.632], ["O", 0.4785, 0.2601, 0.4905], ["O", 0.0173, 0.1958, 0.3823], ["O", 0.3395, 0.14, 0.0872], ["N", 0.906, 0.5121, 0.9029], ["O", 0.4801, 0.0356, 0.3851], ["O", 0.1153, 0.418, 0.6391], ["O", 0.1118, 0.1958, 0.1036], ["O", 0.0026, 0.3272, 0.8068], ["Nb", 0.2226, 0.6216, 0.1834], ["Nb", 0.3948, 0.8132, 0.2029], ["Nb", 0.6094, 0.9326, 0.3539], ["Si", 0.321, 0.4439, 0.0659], ["O", 0.453, 0.4341, 0.082], ["O", 0.4696, 0.8551, 0.0664], ["O", 0.794, 0.3659, 0.7815], ["O", 0.3707, 0.6654, 0.2523], ["N", 0.0623, 0.871, 0.0231], ["O", 0.5123, 0.2429, 0.0094], ["Nb", 0.2296, 0.2032, 0.9978], ["Nb", 0.5616, 0.1884, 0.3617], ["O", 0.9146, 0.0541, 0.5649], ["O", 0.2432, 0.1275, 0.3177], ["Nb", 0.3037, 0.6198, 0.8499], ["O", 0.2171, 0.7412, 0.9055], ["Si", 0.5713, 0.5547, 0.8576], ["Si", 0.3238, 0.9919, 0.8729], ["O", 0.4594, 0.4981, 0.3744], ["O", 0.532, 0.0529, 0.1056], ["O", 0.3316, 0.123, 0.538], ["O", 0.7256, 0.1349, 0.7045]]}, "run_times": ["r²SCAN and HSE06 on the channel's crystal in our DFT code (4 atoms): 11 s on 16 vCPUs (Intel Xeon).", "melt, quench and vibrations of the glass with PET-MAD, 6 runs (107 atoms): 1,673 to 2,183 s each on 4 vCPUs (AMD EPYC).", "r²SCAN relaxation of the glass in our DFT code, 6 runs (107 atoms): 275 to 1,195 s each on 16 vCPUs (Intel Xeon).", "levels of the glass in our DFT code, once with HSE06 and twice with dielectric-dependent PBE0, 6 runs (107 atoms): 284 to 1,560 s each on 16 vCPUs (Intel Xeon).", "melt and quench of the insulator on the channel with PET-MAD, 10 runs (290 atoms): 813 to 2,011 s each on 16 vCPUs (AMD EPYC, Intel Xeon).", "r²SCAN relaxation of the stack in our DFT code, 10 runs (380 atoms): 601 to 1,205 s each on 16 vCPUs (Intel Xeon)."]}